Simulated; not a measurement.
{"material": "amorphous SiO₂/largely crystalline HfO₂ with an oxide layer of 50% Ca and 50% Dy", "family": "dipole layers between amorphous silica and largely crystalline hafnia", "design": {"dopant": "Ca", "codopant": "Dy", "share": 50}, "added_cations_1e14_per_cm2": {"Ca": 3.63, "Dy": 3.63}, "method": "Learned potentials made this structure. NEP89 quenched the two films, and PET-MAD relaxed them, and then, with every mass set to 25 u, melted the middle of the stack at 5000 K, held it at 3200 K for 4.5 ps, cooled it to 1400 K in 9 ps and then to 100 K, and relaxed it. r²SCAN in our DFT code at 500 eV (PAW, Γ point, dipole correction) then relaxed it for up to 12 steps, towards 0.12 eV/Å. Atoms tagged 0 stayed where the potentials put them, and those tagged 2 moved as one body. The undoped stacks' and crystalline oxides' values were calculated beforehand in our DFT code, with the same PAW files. A threshold shift is the vacuum step of a blank, which is the same stack with a layer of HfO₂, less this stack's. The learned potential is poor for open 4f shells, so it melted Y in place of Dy, and only the DFT relaxation tells the two apart. There Dy is trivalent, with its 4f electrons held in the core, so their levels are left out of the gap.", "check_against_measurements": "This method missed its check: for six elements, differences between mean shifts were 0.32 V off, where 0.25 was allowed and predicting no change gives 0.44. That supports a large change's direction, and not its size. The other quantities are unchecked. No measured shift was compared for Ca. Measured with Dy alone, in other stacks: about −0.25 V from a 1 nm cap, of which an unknown share reached the interface (Van Elshocht et al., Journal of Vacuum Science and Technology B 27, 209, 2009).", "limits": "There is no silicon channel, gate metal or fixed charge, and the layer was put at the interface by hand. The potentials have no explicit long-range electrostatics. PET-MAD's energies favour large dipoles more than r²SCAN's do, so it probably exaggerates differences between layers. The slab's free faces can set its gap. The melt's height is fixed by an assumed volume for each oxide, which the added thickness mostly repeats.", "note": "This is one small glass. Its step scatters from glass to glass by 0.6 to 1.2 V, depending on the layer, so only the mean of many is a prediction. A state's shares are as our DFT code divides it among the atoms, and another division would give other shares.", "caution": "Some of these results are doubtful; see the notes after them.", "zero_of_the_shifts": "The blank only adds HfO₂ to HfO₂, which should shift nothing, yet its vacuum step lies 0.26 ± 0.05 V from that of the stack with no layer, for an unknown cause. So the zero of these shifts is unsure by about that much, and those from the blank were mostly more negative than the measured ones.", "threshold_shift_of_all_cells_V": {"mean": -0.68, "standard_error": 0.082, "cells": 128, "mean_from_the_stack_with_no_layer": -0.415}, "r2SCAN": {"vacuum_step_hafnia_less_silica_eV": -1.806, "slab_gap_eV": 3.988, "highest_filled_state_shares": {"O": 0.95, "Si": 0.02, "Hf": 0.01, "Dy": 0.02, "Ca": 0.0}, "lowest_empty_state_shares": {"O": 0.44, "Si": 0.0, "Hf": 0.48, "Dy": 0.02, "Ca": 0.06}, "threshold_shift_V": 0.807, "largest_force_left_eV_per_angstrom": 0.114, "dopants": {"Ca": {"effective_coordination_number": 5.26, "oxygen_bond_angstrom": 2.382, "share_of_its_oxygens_on_Si": 0.29, "share_of_its_oxygens_on_Hf": 0.81}, "Dy": {"effective_coordination_number": 4.81, "oxygen_bond_angstrom": 2.265, "share_of_its_oxygens_on_Si": 0.45, "share_of_its_oxygens_on_Hf": 0.7}}, "Si_O_Si_bridges": 42, "oxygens_on_one_Si": 12, "O_O_bonds": 0}, "structure_from_the_learned_potentials": {"cell_angstrom": [10.5, 10.5, 29.0], "elements": "O O Si Si Si Si O Si O O O Si O O O O O O O O Si Si Si Si O O O O O O O Si O O O O O O Si O Si O O O Si Si Si Si O O Si Si Si O O O Si O O O O O O Si Si Si O O O O O O Hf O O O Hf O Hf O O Hf Hf O Hf O O O O Hf O Hf Hf O O O O O O O O O O O O O O O O Hf O O Hf Hf O Hf O O O O Hf Hf Hf O Hf Hf Hf Hf O O O O O O Hf O O O O Hf Hf O O Hf O Dy Dy O Ca O O Ca O Dy O Ca Ca O Dy O O O", "tags": "010000111110011101010010010000100010011011011011111011111011000100110000112111222221222122211122112221212111111212222112121212211211222112112121111111111111111111", "positions_angstrom": [[1.488, 1.186, 6.976], [3.818, 1.462, 10.044], [5.208, 3.607, 6.32], [2.001, 6.512, 8.541], [0.108, 1.765, 7.67], [2.524, 10.424, 6.75], [8.875, 2.727, 11.009], [9.674, 10.219, 12.398], [5.508, 1.429, 12.178], [2.761, 1.11, 12.538], [8.362, 10.446, 13.339], [10.142, 4.735, 7.97], [2.964, 9.984, 8.268], [8.699, 7.436, 10.09], [4.4, 9.488, 10.227], [0.094, 9.338, 13.422], [0.076, 7.246, 5.176], [6.833, 9.2, 10.779], [6.92, 10.474, 6.188], [5.153, 9.181, 12.861], [5.449, 0.636, 6.522], [6.545, 5.991, 6.461], [2.097, 2.68, 12.593], [3.738, 6.014, 6.185], [5.057, 3.62, 7.936], [6.754, 3.945, 9.961], [7.717, 6.801, 5.705], [5.443, 2.107, 5.843], [2.614, 6.814, 5.352], [1.752, 9.341, 5.818], [2.199, 7.239, 9.916], [5.653, 4.68, 8.999], [9.348, 0.839, 7.161], [1.266, 7.563, 7.544], [5.219, 7.2, 11.264], [9.539, 5.99, 7.149], [3.376, 6.123, 7.77], [2.297, 8.482, 12.14], [8.268, 4.119, 10.45], [9.103, 8.836, 6.291], [5.358, 8.806, 11.301], [0.188, 1.734, 9.313], [10.342, 3.314, 7.19], [0.025, 1.046, 12.046], [4.449, 5.786, 11.572], [9.23, 7.217, 6.105], [4.085, 1.766, 11.621], [3.675, 0.896, 16.351], [4.537, 5.092, 10.101], [9.14, 4.486, 9.167], [10.383, 2.147, 10.865], [4.172, 0.146, 9.147], [1.814, 7.139, 11.475], [8.477, 5.281, 11.562], [8.449, 7.583, 12.767], [0.258, 6.703, 11.676], [9.129, 6.777, 11.537], [7.96, 9.428, 8.385], [1.033, 3.144, 11.447], [9.315, 9.778, 10.847], [6.523, 4.466, 5.894], [3.907, 4.44, 5.757], [3.986, 0.092, 6.002], [8.197, 8.986, 9.957], [1.427, 7.761, 5.928], [8.323, 10.082, 6.959], [5.094, 5.354, 12.983], [3.534, 3.275, 12.013], [5.176, 6.732, 5.994], [1.083, 5.178, 8.58], [6.45, 5.825, 8.112], [5.37, 0.556, 8.141], [7.664, 0.86, 19.396], [5.023, 4.787, 17.34], [7.562, 4.237, 22.002], [10.393, 6.6, 17.812], [6.127, 3.1, 17.037], [1.187, 2.694, 18.193], [7.563, 8.018, 23.381], [0.567, 6.771, 21.799], [4.062, 4.243, 22.011], [5.813, 5.354, 22.285], [4.06, 8.021, 23.386], [9.356, 9.958, 15.979], [5.813, 0.109, 22.293], [0.562, 4.242, 22.011], [9.312, 1.472, 23.773], [4.794, 8.263, 18.602], [2.311, 1.477, 23.781], [4.062, 2.773, 23.405], [5.812, 1.474, 23.771], [0.734, 6.434, 19.635], [7.734, 4.315, 19.566], [2.266, 5.294, 20.21], [2.312, 9.169, 23.817], [2.312, 3.921, 23.824], [6.436, 2.694, 19.111], [7.11, 2.321, 15.369], [9.309, 3.917, 23.823], [0.565, 9.496, 22.001], [4.055, 1.524, 21.818], [4.473, 10.382, 15.374], [2.311, 6.727, 23.764], [2.686, 6.72, 18.235], [7.561, 1.519, 21.816], [9.449, 0.15, 20.227], [9.012, 2.787, 19.918], [5.925, 5.451, 20.044], [2.92, 7.394, 14.893], [1.675, 7.014, 16.384], [6.959, 0.978, 17.404], [4.05, 6.772, 21.8], [8.726, 1.312, 16.196], [0.564, 8.019, 23.386], [5.814, 9.165, 23.812], [2.312, 0.115, 22.298], [7.562, 9.492, 21.994], [7.621, 9.308, 18.698], [9.94, 2.923, 15.844], [4.06, 9.496, 22.001], [4.115, 1.441, 19.699], [0.562, 2.772, 23.405], [4.084, 5.223, 19.017], [9.313, 6.722, 23.753], [0.174, 1.783, 19.625], [9.312, 5.353, 22.285], [2.312, 5.359, 22.29], [2.852, 8.896, 18.707], [5.783, 0.27, 20.16], [5.815, 3.919, 23.823], [1.621, 4.952, 16.098], [3.776, 3.279, 19.291], [5.81, 6.725, 23.751], [0.564, 1.524, 21.818], [7.562, 2.77, 23.401], [9.318, 5.519, 20.129], [7.833, 4.368, 17.585], [9.311, 9.162, 23.811], [6.925, 9.046, 15.165], [8.956, 8.447, 14.634], [9.314, 0.109, 22.294], [10.494, 7.276, 15.314], [7.56, 6.766, 21.797], [1.364, 2.952, 16.198], [2.144, 1.051, 15.871], [9.34, 5.428, 16.225], [6.026, 9.426, 17.107], [1.835, 3.219, 14.072], [3.176, 5.153, 14.175], [4.318, 2.376, 16.417], [1.13, 8.359, 19.627], [9.928, 9.185, 18.101], [3.944, 0.267, 17.888], [2.465, 9.429, 13.931], [1.83, 8.979, 17.059], [6.458, 7.974, 20.093], [6.315, 7.092, 13.76], [2.414, 0.352, 20.029], [6.269, 0.352, 13.848], [9.492, 1.087, 18.044], [7.976, 6.669, 15.295], [2.829, 5.932, 11.991]]}, "structure_after_r2SCAN": {"cell_angstrom": [10.5, 10.5, 29.0], "elements": "O O Si Si Si Si O Si O O O Si O O O O O O O O Si Si Si Si O O O O O O O Si O O O O O O Si O Si O O O Si Si Si Si O O Si Si Si O O O Si O O O O O O Si Si Si O O O O O O Hf O O O Hf O Hf O O Hf Hf O Hf O O O O Hf O Hf Hf O O O O O O O O O O O O O O O O Hf O O Hf Hf O Hf O O O O Hf Hf Hf O Hf Hf Hf Hf O O O O O O Hf O O O O Hf Hf O O Hf O Dy Dy O Ca O O Ca O Dy O Ca Ca O Dy O O O", "tags": "010000111110011101010010010000100010011011011011111011111011000100110000112111222221222122211122112221212111111212222112121212211211222112112121111111111111111111", "positions_angstrom": [[1.488, 1.186, 6.976], [3.793, 1.492, 9.964], [5.208, 3.607, 6.32], [2.001, 6.512, 8.541], [0.108, 1.765, 7.67], [2.524, 10.424, 6.75], [8.913, 2.782, 11.036], [9.71, 10.34, 12.408], [5.569, 1.41, 11.993], [2.819, 1.14, 12.44], [8.492, 10.745, 13.444], [10.142, 4.735, 7.97], [2.964, 9.984, 8.268], [8.828, 7.521, 10.042], [4.385, 9.488, 10.218], [0.101, 9.359, 13.345], [0.076, 7.246, 5.176], [6.823, 9.136, 10.754], [6.92, 10.474, 6.188], [5.141, 9.162, 12.804], [5.449, 0.636, 6.522], [6.545, 5.991, 6.461], [2.152, 2.703, 12.466], [3.738, 6.014, 6.185], [5.057, 3.62, 7.936], [6.75, 3.956, 9.977], [7.717, 6.801, 5.705], [5.443, 2.107, 5.843], [2.614, 6.814, 5.352], [1.752, 9.341, 5.818], [2.217, 7.201, 9.931], [5.653, 4.68, 8.999], [9.348, 0.839, 7.161], [1.266, 7.563, 7.544], [5.198, 7.163, 11.237], [9.539, 5.99, 7.149], [3.376, 6.123, 7.77], [2.318, 8.45, 12.126], [8.268, 4.146, 10.449], [9.103, 8.836, 6.291], [5.338, 8.765, 11.258], [0.175, 1.731, 9.303], [10.342, 3.314, 7.19], [0.122, 1.115, 12.019], [4.45, 5.735, 11.554], [9.23, 7.217, 6.105], [4.125, 1.78, 11.523], [3.694, 0.886, 16.073], [4.513, 5.078, 10.07], [9.133, 4.493, 9.162], [10.415, 2.203, 10.833], [4.172, 0.146, 9.147], [1.846, 7.092, 11.493], [8.467, 5.344, 11.529], [8.454, 7.67, 12.652], [0.284, 6.667, 11.685], [9.176, 6.815, 11.479], [7.96, 9.428, 8.385], [1.095, 3.205, 11.333], [9.218, 9.928, 10.888], [6.523, 4.466, 5.894], [3.907, 4.44, 5.757], [3.986, 0.092, 6.002], [8.212, 9.034, 9.955], [1.427, 7.761, 5.928], [8.323, 10.082, 6.959], [5.178, 5.295, 12.922], [3.608, 3.295, 11.928], [5.176, 6.732, 5.994], [1.083, 5.178, 8.58], [6.45, 5.825, 8.112], [5.37, 0.556, 8.141], [7.669, 0.782, 19.07], [4.99, 4.748, 16.984], [7.587, 4.098, 21.685], [10.368, 6.543, 17.54], [6.145, 3.032, 16.74], [1.228, 2.523, 17.948], [7.588, 7.879, 23.064], [0.592, 6.633, 21.482], [4.087, 4.104, 21.694], [5.838, 5.215, 21.968], [4.085, 7.882, 23.069], [9.425, 9.801, 15.873], [5.838, -0.029, 21.976], [0.587, 4.103, 21.694], [9.337, 1.334, 23.456], [4.774, 8.199, 18.341], [2.336, 1.338, 23.464], [4.087, 2.634, 23.088], [5.837, 1.336, 23.454], [0.764, 6.326, 19.333], [7.743, 4.231, 19.275], [2.275, 5.135, 19.898], [2.337, 9.031, 23.5], [2.337, 3.783, 23.507], [6.465, 2.589, 18.816], [7.082, 2.284, 15.092], [9.334, 3.779, 23.506], [0.59, 9.357, 21.684], [4.08, 1.385, 21.501], [4.501, 10.345, 15.134], [2.336, 6.588, 23.447], [2.672, 6.645, 18.0], [7.586, 1.381, 21.499], [9.466, 0.034, 19.901], [9.012, 2.709, 19.672], [5.931, 5.337, 19.722], [3.022, 7.281, 14.773], [1.68, 6.919, 16.157], [6.928, 0.889, 17.07], [4.075, 6.633, 21.483], [8.715, 1.167, 15.824], [0.589, 7.881, 23.069], [5.839, 9.026, 23.496], [2.337, -0.024, 21.982], [7.587, 9.353, 21.678], [7.6, 9.229, 18.417], [9.932, 2.796, 15.586], [4.085, 9.358, 21.684], [4.158, 1.344, 19.4], [0.587, 2.634, 23.088], [4.089, 5.128, 18.698], [9.338, 6.584, 23.436], [0.132, 1.696, 19.338], [9.337, 5.214, 21.968], [2.337, 5.221, 21.973], [2.841, 8.839, 18.441], [5.797, 0.156, 19.85], [5.84, 3.78, 23.506], [1.609, 4.841, 15.995], [3.846, 3.177, 18.935], [5.835, 6.586, 23.434], [0.589, 1.386, 21.501], [7.587, 2.632, 23.084], [9.345, 5.401, 19.82], [7.818, 4.296, 17.3], [9.336, 9.024, 23.494], [6.979, 9.017, 14.953], [9.026, 8.343, 14.532], [9.339, -0.03, 21.977], [10.547, 7.098, 15.01], [7.585, 6.627, 21.48], [1.346, 2.848, 15.963], [2.16, 0.958, 15.585], [9.383, 5.303, 15.963], [6.003, 9.363, 16.853], [1.879, 3.232, 13.94], [3.399, 4.999, 14.238], [4.3, 2.377, 16.058], [1.127, 8.259, 19.346], [9.891, 9.084, 17.944], [3.973, 0.248, 17.591], [2.523, 9.39, 13.916], [1.859, 8.91, 16.76], [6.447, 7.886, 19.796], [6.333, 7.106, 13.632], [2.498, 0.168, 19.738], [6.28, 0.368, 13.685], [9.41, 1.074, 17.741], [7.997, 6.61, 15.153], [2.855, 5.888, 12.022]]}, "notes_on_the_results": {"known_limit": "Where our DFT code holds a lanthanide's 4f shell in the core, it uses pslibrary's PAW files with an added f projector. That projector was set by agreement with VASP, so a repeat in VASP isn't wholly independent. "}, "run_times": ["melt and quench of 2 cells with the learned potential PET-MAD, 64 runs (162 atoms): 2,986 to 5,353 s each on 4 vCPUs (AMD EPYC, Intel Xeon).", "r²SCAN relaxation in our DFT code, 128 runs (162 atoms): 137 to 1,012 s each on 16 vCPUs (AMD EPYC, Intel Xeon).", "HSE06 single point in our DFT code, 4 runs (162 atoms): 480 to 729 s each on 16 vCPUs (AMD EPYC)."]}